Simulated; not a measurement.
{"formula": "Fe2Ni2Pd3", "space_group": "C2/m", "property": "orbital make-up of the electronic states", "method": {"name": "r²SCAN, with Löwdin's projections of the states", "program": "our DFT code", "known_error": "In our tests on 61 crystals, our DFT code and VASP agreed within 0.05 eV on a centre and 1 point on a share nine times in ten, but another choice of orbitals often changes a share by 10 to 60% of itself, and typically moves a centre by 0.1 eV, or by 0.3 for an early metal's d and 0.7 for a metal's p."}, "notes": ["Our DFT code projects the states on free atoms' orbitals, made orthogonal by Löwdin's method, and our own script averages over energy, so counts and shares are approximate.", "A shell's centre is the mean energy of the middle 80% of its filled states, over all its element's atoms, and its marks are the means around their 10% and 90% points. Its count includes its share of the bonds, so a formally empty shell has one too.", "Energies are from the Fermi level, and states are counted down to −12 eV. A shell may have gaps between its marks, so its centre is a mean and needn't be a level. Weight in a distant band can pull a mark far out, and the centre too.", "Densities of states are of both spins, and are converged to about 5%, except beside narrow peaks and in dips. Those at the Fermi level are averaged over about 0.1 eV, so beside a steep edge they take in its tail.", "The rest of the states lies in shells that aren't named, such as most elements' outer s, or in no orbital, as between the atoms. Most metals' empty p shells aren't projected on, so their neighbours' counts and shares take in part of that weight.", "The remaining notes are on the crystal's structure and ground state.", "r²SCAN puts the magnetic metals Cr, Fe and Co too low in energy beside many of their compounds, so one that has been made can seem unstable, most of all where that element is among its competing phases.", "r²SCAN can give a metal moments that are too large, or that the real one lacks, and can choose the wrong order."], "values": {"filled_shells": {"Fe 3d": {"electrons_per_atom": 6.5, "centre_eV": -3.72, "lower_mark_eV": -5.5, "upper_mark_eV": -1.2}, "Ni 3d": {"electrons_per_atom": 8.8, "centre_eV": -2.06, "lower_mark_eV": -4.1, "upper_mark_eV": -0.8}, "Pd 4d": {"electrons_per_atom": 9.3, "centre_eV": -3.53, "lower_mark_eV": -5.5, "upper_mark_eV": -1.4}}, "states_at_the_fermi_level_per_eV_per_atom": 0.75, "mean_states_per_eV_per_atom_in_ranges_from_the_fermi_level": {"−1.5 to 0 eV": 1.14, "−0.3 to 0 eV": 0.57, "0 to 0.3 eV": 0.89, "0 to 1.5 eV": 0.94}, "shares_at_the_fermi_level_percent": {"Ni 3d": 35, "Fe 3d": 31, "Pd 4d": 17, "the rest": 16}, "states_at_the_fermi_level_per_eV_per_atom_of_its_element": {"Fe 3d": 0.82, "Ni 3d": 0.92, "Pd 4d": 0.3}}, "structure": {"cell": {"a": 8.248, "b": 3.811, "c": 5.919, "beta": 100.52}, "sites": [["Fe", "4i", 0.2926, 0, 0.8284], ["Ni", "4i", 0.1442, 0, 0.4357], ["Pd", "2a", 0, 0, 0], ["Pd", "4i", 0.416, 0, 0.2797]], "relaxed_in": "r²SCAN", "starting_structure": "a calculated one from the Alexandria database"}, "ground_state": {"method": "r²SCAN", "program": "our DFT code", "energy_above_hull_meV_per_atom": 74, "magnetic_order": "ferromagnetic"}, "notes_on_the_results": {"notes": ["Within 1.5 eV of the Fermi level the density of states, per eV and atom and averaged over about 0.1 eV, is highest (2.38) at −1.35 eV. Within 1.5 eV of the Fermi level it is lowest (0.55) at −0.15 eV."]}, "run_times": {"this_property": ["Our DFT code, r²SCAN single point with density of states (7 atoms, 600 k-points, 3,971-point k-mesh for the density of states, spin-polarised): 77 s on 16 vCPUs (AMD EPYC)."]}}